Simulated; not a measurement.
{"step": "CH3C* → CH2C* + H*", "face": "D0₂₃-ZrAl₃(110)", "about": "Part of a network of reactions for the thermal atomic layer deposition of ZrAl3 on itself. The slab was cut from the crystal at rev-vdW-DF2's lattice (a = 4.007, c = 17.296 Å), and is 8.6 Å thick, with its lowest 57% of atoms held and Al outermost. In rev-vdW-DF2 it had the lowest surface energy of 26 endings of 5 low-index faces that aren't polar, each in its smallest cell, at chemical potentials midway between those of the film's equilibria with its two neighbouring solids. In rev-vdW-DF2's tests of this slab with Cl, CO and an adatom, a finer k-mesh than the energies' moved an energy of adsorption by up to 0.03 eV (1.9%), a wider cell (where the site was the same) by 0.01 eV (0.7%), and more held layers by 0.05 eV (3.6%), where the percentages are of those energies' mean size. The film is taken to be this form of the crystal, though it may grow in another, or be amorphous.", "method": "Plane-wave PAW DFT in our DFT code. rev-vdW-DF2 made the structures and vibrations, from starts that learned potentials proposed, and r²SCAN+rVV10, optB88-vdW and RPBE are single points on those structures. optB88-vdW is close kin to rev-vdW-DF2, so their agreement shows little, and RPBE has no dispersion, so it binds large fragments too weakly. A star marks what is adsorbed. Each fragment is alone in its cell on a clean face, where a film that grows is crowded and rough. Energies are electronic, with no zero-point energy unless they say so. The slab is Al66Zr18, with its lowest 48 atoms held, in a cell of 1.47 nm² by 25 Å, with a dipole correction. Its k-mesh is 2×2 shifted for structures and 3×3 shifted for energies, which are extrapolated from a Gaussian smearing of 0.2 eV. Each energy had a search for lower electronic states. rev-vdW-DF2's also tested for a magnet, and the other methods have spin only where it found one. Wavenumbers are with the slab held still, so by the reduced mass the stretch of a bond to one of its atoms is too low, by up to about half where that atom is much the lighter. Reactants and products are each at their lowest found, and apart, from runs that aren't among those timed here. Atoms count as bonded within 1.22 times the sum of their covalent radii plus 0.1 Å, and hollows of different stacking aren't told apart.", "search": "The learned potential PET-MAD began 18 scans and 40 guesses with the bonds half made, and refined the lowest, which it also tried at 24 other places. Another learned potential climbed from 32 copies of the lowest tops. DFT tried 2 of the lowest paths, and a lower one may exist. Moves between sites and conformers are taken to be faster than the step. One calculator jumped between all these structures, which is the likely cause of any warning on its trajectory's energy.", "known_errors": ["Against 15 barriers of small molecules on Ru, Rh, Ir and NiAl, derived from measurements (three are those of functionals that match molecular beams, one of them RPBE), the mean absolute error was 0.41 eV (46% of the mean size) in rev-vdW-DF2, 0.50 (55%) in r²SCAN+rVV10, 0.35 (39%) in optB88-vdW and 0.16 (18%) in RPBE. On average rev-vdW-DF2 put the 7 from the gas 0.56 eV (77%) too low, the 5 splittings on the surface 0.29 eV (31%) too low and the 3 recombinations 0.28 eV (22%) too high. In rev-vdW-DF2, 29 differences between them of over 0.2 eV (0.87 on average) were 58% off, and 86% had the right sign. So rev-vdW-DF2 missed our pass mark (0.2 eV and 25%, with differences under 50% off and 85% right in sign). RPBE met it. Trends between faces are barely tested. No measured case had a halogen, a precursor or a large ligand, or was on Mo or a silicide.", "A random 162 steps were searched again on PET-MAD alone, about three times as hard and from another seed. In rev-vdW-DF2 its top was over 0.1 eV lower (about 14% of a typical barrier) in 24, and that much higher in 11. Only 10 of the lower ones were converged saddles that lead to the products, and those were at most 0.5 eV lower.", "As a test of the program alone, VASP made r²SCAN+rVV10 single points on the same structures for 1099 steps of smaller fragments without spin. Its barriers differed from our DFT code's by a mean 0.004 eV (0.6% of their mean size), and by at most 0.03."], "outcome": "The top is a saddle that was converged on DFT's forces, with a negative curvature along its mode. DFT relaxations from its two sides gave the structures before and after it. Those could stop at 0.05 eV/Å, so either may be a shelf and no true minimum.", "top_above_the_reactants_eV": {"rev-vdW-DF2": 0.58, "r²SCAN+rVV10": 0.69, "optB88-vdW": 0.62, "RPBE": 0.79, "range": "0.21 eV, 31% of their mean size (0.11 eV without RPBE)"}, "reaction_energy_eV": {"rev-vdW-DF2": -0.02, "r²SCAN+rVV10": 0.09, "optB88-vdW": 0.0, "RPBE": 0.16, "range": "0.18 eV, of values near zero (0.11 eV without RPBE)", "signs": "too near zero to tell"}, "rates": {"about": "By transition-state theory, at kT/h over the highest in free energy of the top and the two sides, with no tunnelling, diffusion or count of equivalent paths. Where two fragments meet, a constant is per site, and is to be multiplied by both coverages. The adsorbate's atoms vibrate harmonically on a rigid slab, with imaginary modes and those under 50 cm⁻¹ raised to that, which understates the entropy of what is loosely bound.", "°C": [200, 300, 400], "forward": {"rev-vdW-DF2_zero_point_change_to_the_top_eV": -0.16, "rev-vdW-DF2_prefactor_over_the_top_at_300_°C_per_s": "1.3e+12", "log10_rate_constant_per_s": {"rev-vdW-DF2": [7.5, 8.4, 9.0], "r²SCAN+rVV10": [6.4, 7.4, 8.1], "optB88-vdW": [7.1, 8.0, 8.6], "RPBE": [5.3, 6.5, 7.4], "range": [2.2, 1.9, 1.6], "range_without_RPBE": [1.1, 1.0, 0.9]}}, "backward": {"rev-vdW-DF2_zero_point_change_to_the_top_eV": -0.02, "rev-vdW-DF2_prefactor_over_the_top_at_300_°C_per_s": "9.1e+12", "log10_rate_constant_per_s": {"rev-vdW-DF2": [6.6, 7.8, 8.6], "r²SCAN+rVV10": [6.7, 7.8, 8.6], "optB88-vdW": [6.5, 7.7, 8.5], "RPBE": [6.3, 7.5, 8.3], "range": [0.4, 0.3, 0.3], "range_without_RPBE": [0.2, 0.1, 0.1]}}}, "in_rev-vdW-DF2": {"apart": {"CH3C*": "C to 2 Al and 1 Zr", "CH2C*": "C to 2 Al and 1 Zr; C to 1 Zr", "H*": "H to 2 Al"}, "along_the_path": {"before": {"eV_against_the_top_on_the_structures_mesh": -0.18, "parting_C2–H5_Å": 1.2, "bonded": "C to 2 Al and 1 Zr; C to 1 Zr; H to 1 Zr"}, "top": {"eV_against_the_top_on_the_structures_mesh": 0.0, "parting_C2–H5_Å": 1.66, "bonded": "C to 2 Al and 1 Zr; C to 1 Zr; H to 1 Al and 1 Zr"}, "after": {"eV_against_the_top_on_the_structures_mesh": -0.03, "parting_C2–H5_Å": 2.04, "bonded": "C to 2 Al and 1 Zr; H to 2 Al and 1 Zr"}}, "at_the_top": {"bonds_to_the_slab_Å": {"C1–Al(s)": [1.96, 1.96], "C1–Zr(s)": [2.48], "C2–Zr(s)": [2.77], "H5–Al(s)": [2.01], "H5–Zr(s)": [2.02]}, "own_bonds_Å": {"C1–C2": 1.4, "C2–H3": 1.1, "C2–H4": 1.1}, "bader_charge_e": -2.19, "bader_charges_e": {"C1": -1.54, "C2": -0.1, "H3": 0.02, "H4": 0.02, "H5": -0.59}, "work_function_eV": {"clean": 4.21, "with_it": 4.13}, "d_band_centre_of_the_bonded_atoms_when_clean_eV": 1.24, "largest_move_of_a_slab_atom_Å": 0.26, "wavenumbers_cm-1": "552i 193 262 301 365 415 570 845 1055 1058 1264 1312 1447 2911 2969", "structure_Å": "C1 0.00 0.00 0.61; C2 -0.81 0.79 1.43; H3 -1.71 0.39 1.92; H4 -0.41 1.68 1.94; H5 -1.76 1.78 0.49; Zr(s) -1.12 1.10 -1.30; Al(s) 1.67 0.63 -0.18; Al(s) -0.60 -1.68 -0.19; Al(s) -1.64 3.72 -0.02"}}, "run_times": ["a search for a fragment's poses with the learned potential PET-MAD (89 atoms): 178 s on 16 vCPUs (AMD EPYC).", "a search for a step's saddles with the learned potential PET-MAD (89 atoms): 1,122 s on 16 vCPUs (AMD EPYC).", "rev-vdW-DF2 search for a saddle and its ends in our DFT code, with the learned potential PET-MAD choosing the steps, 2 runs (89 atoms): 404 to 1,147 s each on 16 vCPUs (AMD EPYC, Intel Xeon).", "rev-vdW-DF2 relaxation of a slab in our DFT code (84 atoms): 34 s on 16 vCPUs (Intel Xeon).", "rev-vdW-DF2 single point on a slab in our DFT code, with a search for lower electronic states, 3 runs (84 to 89 atoms): 63 to 272 s each on 16 vCPUs (AMD EPYC, Intel Xeon).", "r²SCAN+rVV10 single point on a slab in our DFT code, with a search for lower electronic states, 2 runs (84 to 89 atoms): 99 to 157 s each on 16 vCPUs (AMD EPYC).", "optB88-vdW single point on a slab in our DFT code, with a search for lower electronic states, 2 runs (84 to 89 atoms): 56 to 68 s each on 16 vCPUs (AMD EPYC, Intel Xeon).", "RPBE single point on a slab in our DFT code, with a search for lower electronic states, 2 runs (84 to 89 atoms): 31 to 44 s each on 16 vCPUs (AMD EPYC).", "searches for saddles and their ends with a learned potential, and not DFT (89 atoms): 20 s on one shared H100.", "rev-vdW-DF2 force constants of an adsorbate by finite differences in our DFT code (89 atoms): 530 s on 16 vCPUs (Intel Xeon)."]}